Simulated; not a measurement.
{"formula": "La4Au5Ge2", "space_group": "P2/m", "property": "Bader charges", "method": {"name": "r²SCAN, with Bader's analysis of the density", "program": "our DFT code", "known_error": "In our tests on over 100 crystals, our DFT code's and VASP's mean charges of an element differed by 0.01 e in the median, and by about 0.3 e at most, in perchlorates, where our DFT code's match a calculation with all the electrons."}, "notes": ["Sites are numbered by element in the order of the structure's list, and are given only where an element's atoms differ by 0.05 e or more.", "A Bader charge is not an oxidation state: in a salt it's usually smaller, and in an alloy it also counts how the atoms share the space.", "Our own script averages the atoms' charges, and gives any maximum of the density on a bond between two like atoms of a non-metal or metalloid to those atoms.", "Electrons between the atoms, as in an electride, count as an atom's unless the density has a maximum there.", "The values leave out spin–orbit coupling."], "structure": {"cell": {"a": 7.645, "b": 4.111, "c": 8.761, "beta": 92.4}, "sites": [["La", "2m", 0.2427, 0, 0.3816], ["La", "2m", 0.2773, 0, 0.8604], ["Au", "1b", 0, 0.5, 0], ["Au", "2n", 0.0812, 0.5, 0.6453], ["Au", "2n", 0.3654, 0.5, 0.118], ["Ge", "2n", 0.4367, 0.5, 0.6263]], "relaxed_in": "r²SCAN", "starting_structure": "a calculated one from the Alexandria database"}, "values": {"mean_charges_e": {"La": 1.61, "Au": -0.98, "Ge": -0.77}, "charges_of_unlike_sites_e": {"Au1": -0.74, "Au2": -1.05, "Au3": -1.03}, "mean_basin_volumes_Å3": {"La": 22.2, "Au": 28.1, "Ge": 22.9}}, "ground_state": {"method": "r²SCAN", "program": "our DFT code", "energy_above_hull_meV_per_atom": 98, "magnetic_order": "none"}, "run_times": {"this_property": ["Our DFT code, r²SCAN single point with Bader charges (11 atoms, 320 k-points): 23 s on 16 vCPUs (Intel Xeon)."]}}